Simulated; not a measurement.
{"formula": "Bi2Si3O9", "space_group": "P6_3/m", "property": "point defect", "of": {"defect": "As on Si's site"}, "method": {"name": "r²SCAN supercell at one k-point, searched from several starting structures in PBEsol, relaxed in VASP, given its energies by single points in our DFT code, corrected for its size, and set against HSE06's band edges", "program": "VASP 6.6.1 for the supercells' structures, with our DFT code for their energies, our DFT code for the band edges and the permittivity, and pydefect 0.10.1 for the correction", "known_error": "Twenty donors' levels were 0.15 eV from measured ones on average, but the seven deeper than 0.1 eV were 0.4 off and the worst 1.4; formation energies were 0.5 eV off for Schottky and Frenkel pairs, nearly all in halides, and a like calculation of neutral oxygen vacancies was 0.8 eV off. All those tests but the oxygen vacancies' had VASP's energies for the supercells, and not our DFT code's. The cells weren't relaxed again in our DFT code, which would usually change the energies only slightly. A capture's relaxation and emission peak are more sensitive to that."}, "notes": ["Charges from +1 to −1 were calculated, in a supercell of 84 atoms whose images lie 9.5 Å apart. There, at one mean-value k-point, away from Γ, VASP relaxed twelve defect structures with PBEsol, and then, with r²SCAN, the best at each charge that the defect held. A relaxation stops, often at its first step in the second functional, once it is predicted to gain under 4 meV more in the first or 8 meV in the second, and that gain is counted. One that runs out of steps may have up to 50 meV left. The size correction (after Kumagai and Oba) uses a static permittivity of 7.3 to 11.1 by axis.", "Only the nearest neighbours are listed, so longer bonds may be left out. In such a compound of Bi, HSE06's gap may be too wide as well as too narrow, and the levels' depths err with it. The edges' error also passes into the formation energies of charged states, and of those with a shallow or localised carrier.", "The remaining notes are on the crystal's structure and ground state.", "With spin–orbit coupling a gap in r²SCAN is usually too narrow, so it needn't be nearer the real one than the gap without."], "structure": {"cell": {"a": 6.844, "c": 9.51}, "sites": [["Bi", "4f", "1/3", "2/3", 0.0252], ["Si", "6h", 0.2793, 0.0653, 0.25], ["O", "6h", 0.0565, 0.8102, 0.25], ["O", "12i", 0.0787, 0.6632, 0.6086]], "relaxed_in": "r²SCAN", "starting_structure": "a calculated one from the Materials Project"}, "values": {"host_band_gap_eV": 5.09, "stable_charges": [1, -1], "transition_levels": [{"charges": "+1/-1", "above_valence_band_eV": 3.17, "below_conduction_band_eV": 1.92}], "formation_energy_with_fermi_level_at_valence_band_top_eV": {"+1": -1.72, "0": 1.92, "-1": 4.62}, "formation_energy_with_fermi_level_in_mid_gap_eV": 0.83, "growth_for_these_energies": {"favours_the_defect": "most", "chemical_potentials_from_elements_at_0_K_eV": {"As": -0.37, "Si": -5.34}, "in_equilibrium_with": ["solid SiO₂ from the Materials Project", "solid Bi₄Si₃O₁₂ from the Materials Project", "solid BiAsO₃ (structure by analogy)", "solid BiAsO₄ from the Materials Project"]}, "capture_of_a_carrier": {"charge_before": -1, "captures": "hole", "zero_phonon_line_eV": 2.69, "relaxation_energy_eV": null, "mean_phonon_energy_meV": null, "huang_rhys_factor": null, "classical_barrier_to_nonradiative_capture_eV": null, "emission_peak_if_radiative_eV": null, "emission_width_at_300_K_eV": null}}, "ground_state": {"method": "r²SCAN", "program": "our DFT code", "energy_above_hull_meV_per_atom": 3, "magnetic_order": "none"}, "notes_on_the_results": {"notes": ["Aligned by the mean electrostatic potential, HSE06's valence-band top lies 0.60 eV below r²SCAN's, and its conduction-band bottom 0.23 eV above r²SCAN's, whose gap is 4.26 eV with the supercell's settings. These values leave out spin–orbit coupling, which narrows the ground state's gap by 0.31 eV. Unless it is said below, a deep level stays put while those edges move, so its depth changes by that edge's shift.", "The formation energies and levels are from single points in our DFT code with r²SCAN, at the same k-point, on the structures that VASP relaxed: the perfect cell's and the defect's at charges of +1, 0 and −1. The elements' energies are our DFT code's too, as the chemical potentials are. The structures, the spins, the orbitals that decide which states count and the relaxation that follows a capture are VASP's. So are r²SCAN's own gap and band edges above, and the energy by which the perfect crystal traps a carrier, which therefore compares only roughly with the energies here.", "The level (+1/−1) takes more than one electron at once (negative U), and there the charge 0 lies 0.47 eV higher.", "At a charge of +1, it has 4 O at 1.67 to 1.72 Å, where Si had 4 O at 1.61 to 1.65 Å. At a charge of −1, it has 3 O at 1.77 to 1.86 Å, where Si had 4 O at 1.61 to 1.65 Å (of which 1 O is now 2.65 Å away), and one O atom has moved 1.2 Å away from the defect's site.", "These energies put the crystal 3 meV per atom above its competing phases of other formulas, which is within the functional's error, so it is taken as level with them, which narrows the chemical potentials' range or fixes them.", "At a charge of −1 the defect can capture a hole from the valence-band top, which frees 2.69 eV. The energy that the atoms then give to phonons is uncertain, since before they move the captured carrier may lie partly in a band, so it isn't given, and nor is what follows from it. Any error in HSE06's gap passes into these energies. This capture is at the level (0/−1), 2.69 eV above the valence-band top and 2.39 eV below the conduction-band bottom. That isn't among the levels above, since the state at a charge of 0 misses being stable by 0.47 eV where it comes nearest. In that state, with one unpaired electron and 88% of the atoms' spin on one As and three O, it has 4 O at 1.79 to 1.83 Å, where Si had 4 O at 1.61 to 1.65 Å, and lies 0.3 Å off the site. The hole is taken from its band's edge, though by this method it first traps itself in this crystal, by 0.31 eV, which would lower the zero-phonon line by as much.", "O₂ is taken as no richer than at 1000 K and 1 bar, and all else is at 0 K. With the Fermi level less than 1.72 eV above the valence-band top, or less than 0.47 eV below the conduction-band bottom, its energy is below zero, so it would form until it had pushed the Fermi level back.", "The remaining notes are on the crystal's structure and ground state.", "Without spin–orbit coupling, a wide gap in r²SCAN of an oxide of Bi is typically within about 10% of the measured edge of absorption."]}, "run_times": {"this_property": ["Our DFT code, r²SCAN single point, 5 runs: from 11 s (28 atoms, 48 k-points) to 67 s (84 atoms, 1 k-point, spin-polarised) on 4 vCPUs, summing to 2.7 min.", "Our DFT code, r²SCAN single point (28 atoms, 144 k-points): 8 s on 16 vCPUs (AMD EPYC).", "Our DFT code, HSE06 single point (28 atoms, 18 k-points): 41 s on 16 vCPUs (AMD EPYC).", "Our DFT code, r²SCAN single point with band energies (28 atoms, 75 k-points, bands at 4 k-points): 20 s on 4 vCPUs (AMD EPYC).", "Our DFT code, r²SCAN DFPT Γ-point phonons, permittivity and Born charges with their ground state (28 atoms, 48 k-points, further k-points of its own for the field's response): 85 s on 16 vCPUs (Intel Xeon).", "pydefect, finite-size charge corrections, 12 runs: 2 s each on 4 vCPUs (Intel Xeon), summing to 24 s.", "Its runs, timed or not, include those on the perfect crystal, and any on an element, but not those behind its hull of competing phases."]}}